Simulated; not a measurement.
{"material": "amorphous SiO₂/largely crystalline HfO₂ with an oxide layer of 75% Ga and 25% Ba", "family": "dipole layers between amorphous silica and largely crystalline hafnia", "design": {"dopant": "Ga", "codopant": "Ba", "share": 25}, "added_cations_1e14_per_cm2": {"Ba": 1.81, "Ga": 5.44}, "method": "Learned potentials made this structure. NEP89 quenched the two films, and PET-MAD relaxed them, and then, with every mass set to 25 u, melted the middle of the stack at 5000 K, held it at 3200 K for 4.5 ps, cooled it to 1400 K in 9 ps and then to 100 K, and relaxed it. r²SCAN at 500 eV (PAW, Γ point, dipole correction) then relaxed it for up to 12 steps, towards 0.12 eV/Å. Atoms tagged 0 stayed where the potentials put them, and those tagged 2 moved as one body. The undoped stacks' and crystalline oxides' values were calculated beforehand in the DFT code, with the same PAW files. A threshold shift is the vacuum step of a blank, which is the same stack with a layer of HfO₂, less this stack's.", "check_against_measurements": "This method missed its check: for six elements, differences between mean shifts were 0.32 V off, where 0.25 was allowed and predicting no change gives 0.44. That supports a large change's direction, and not its size. The other quantities are unchecked. No measured shift was compared for Ba. No measured shift was compared for Ga.", "limits": "There is no silicon channel, gate metal or fixed charge, and the layer was put at the interface by hand. The potentials have no explicit long-range electrostatics. PET-MAD's energies favour large dipoles more than r²SCAN's do, so it probably exaggerates differences between layers. The slab's free faces can set its gap. The melt's height is fixed by an assumed volume for each oxide, which the added thickness mostly repeats.", "note": "This is one small glass. Its step scatters from glass to glass by 0.6 to 1.2 V, depending on the layer, so only the mean of many is a prediction. A state's shares are as the DFT code divides it among the atoms, and another division would give other shares.", "zero_of_the_shifts": "The blank only adds HfO₂ to HfO₂, which should shift nothing, yet its vacuum step lies 0.26 ± 0.05 V from that of the stack with no layer, for an unknown cause. So the zero of these shifts is unsure by about that much, and those from the blank were mostly more negative than the measured ones.", "threshold_shift_of_all_cells_V": {"mean": -0.39, "standard_error": 0.079, "cells": 128, "mean_from_the_stack_with_no_layer": -0.126}, "r2SCAN": {"vacuum_step_hafnia_less_silica_eV": -0.676, "slab_gap_eV": 4.192, "highest_filled_state_shares": {"O": 0.94, "Si": 0.0, "Hf": 0.05, "Ga": 0.0, "Ba": 0.0}, "lowest_empty_state_shares": {"O": 0.6, "Si": 0.21, "Hf": 0.06, "Ga": 0.1, "Ba": 0.02}, "threshold_shift_V": -0.964, "largest_force_left_eV_per_angstrom": 0.089, "dopants": {"Ba": {"effective_coordination_number": 7.06, "oxygen_bond_angstrom": 2.827, "share_of_its_oxygens_on_Si": 0.57, "share_of_its_oxygens_on_Hf": 0.36}, "Ga": {"effective_coordination_number": 4.14, "oxygen_bond_angstrom": 1.872, "share_of_its_oxygens_on_Si": 0.43, "share_of_its_oxygens_on_Hf": 0.57}}, "Si_O_Si_bridges": 42, "oxygens_on_one_Si": 12, "O_O_bonds": 0}, "HSE06_on_that_structure": {"vacuum_step_hafnia_less_silica_eV": -0.779, "slab_gap_eV": 5.255}, "structure_from_the_learned_potentials": {"cell_angstrom": [10.5, 10.5, 29.0], "elements": "O O Si O Si O Si O O O O Si O Si O O Si O O O O O O Si O O O O Si O O O Si Si Si O O Si O O Si O Si O O Si Si O O Si O Si Si O Si Si O O O O O O O O O O O Si O O Si Si O O Hf Hf O O O Hf Hf O O O O Hf Hf O Hf O Hf Hf O O O O O O O Hf Hf O O O O O O O O O Hf Hf O O O Hf Hf O O Hf O Hf O O O O Hf O Hf Hf O Hf Hf O O O O O Hf O Hf O O O O Ga O Ga O O Ba Ga O Ga O O O O O Ga O Ba Ga", "tags": "0000110011101101010100000011000010000101101100111010111101000110010010101112212211121221222121112122111121111221121212222122211122211222121212211111111111111111111", "positions_angstrom": [[2.664, 7.051, 7.566], [5.564, 3.476, 8.037], [6.219, 0.589, 7.067], [2.446, 10.055, 8.977], [4.524, 4.256, 11.88], [7.062, 10.375, 10.52], [6.163, 3.412, 6.537], [1.375, 8.033, 5.533], [4.072, 1.126, 14.667], [6.806, 6.512, 10.052], [0.816, 8.639, 10.417], [8.824, 4.387, 7.355], [5.203, 5.752, 11.888], [5.009, 10.33, 14.506], [7.292, 1.156, 8.179], [10.061, 7.57, 12.546], [5.41, 6.345, 6.043], [4.194, 7.157, 9.909], [6.736, 7.254, 5.734], [9.594, 10.347, 9.358], [0.376, 8.959, 7.785], [8.032, 5.595, 8.035], [9.531, 3.603, 8.595], [0.558, 3.048, 8.617], [3.46, 4.846, 8.616], [6.916, 9.828, 6.333], [3.866, 9.124, 14.59], [0.233, 0.733, 11.81], [0.179, 8.973, 6.186], [4.008, 6.889, 5.349], [3.392, 2.081, 8.638], [5.607, 4.732, 5.72], [2.048, 5.867, 12.384], [7.649, 8.38, 6.525], [3.836, 6.4, 8.493], [9.908, 4.815, 6.214], [5.872, 1.86, 6.07], [10.083, 2.133, 11.281], [5.21, 6.528, 7.642], [1.091, 6.067, 11.068], [9.037, 2.612, 14.103], [7.77, 8.082, 8.135], [5.532, 6.963, 10.894], [9.364, 6.97, 9.958], [9.162, 8.438, 5.887], [3.307, 0.58, 8.015], [8.028, 6.805, 9.079], [7.476, 2.604, 14.424], [5.239, 3.378, 12.956], [0.934, 4.253, 6.109], [2.941, 4.526, 12.225], [4.21, 3.451, 8.901], [8.146, 0.676, 9.569], [6.14, 10.174, 15.648], [0.612, 9.676, 9.176], [6.83, 9.71, 12.017], [0.987, 2.714, 5.487], [4.62, 3.494, 10.456], [1.383, 4.032, 7.638], [1.86, 5.415, 5.476], [4.829, 0.07, 7.763], [0.723, 2.784, 10.227], [9.632, 3.022, 12.588], [2.594, 0.757, 6.56], [7.766, 3.491, 6.555], [5.66, 10.385, 12.98], [0.278, 0.039, 5.68], [2.464, 6.873, 5.946], [5.907, 8.347, 11.645], [0.528, 1.597, 7.869], [0.015, 7.298, 11.048], [1.073, 1.298, 6.339], [4.534, 3.634, 15.695], [7.667, 0.869, 18.447], [3.761, 5.243, 19.44], [2.496, 8.732, 23.23], [1.026, 8.735, 21.836], [4.966, 8.713, 17.989], [8.997, 8.743, 21.629], [2.498, 1.73, 23.229], [3.653, 8.897, 19.53], [5.04, 10.488, 19.992], [2.471, 7.616, 18.669], [1.35, 10.483, 23.651], [6.756, 5.314, 14.992], [2.497, 5.228, 23.227], [10.414, 3.481, 22.114], [1.559, 2.849, 15.865], [7.751, 5.234, 23.214], [3.795, 6.981, 23.6], [5.16, 6.982, 22.124], [3.406, 2.124, 16.247], [3.794, 10.481, 23.605], [7.783, 3.475, 19.527], [9.679, 1.194, 14.471], [10.328, 3.568, 19.92], [8.997, 1.732, 21.632], [9.534, 6.905, 15.488], [1.029, 5.231, 21.831], [5.158, 10.482, 22.127], [0.938, 3.643, 18.022], [2.747, 2.763, 18.251], [10.21, 6.947, 19.736], [7.63, 6.932, 19.978], [3.743, 8.736, 21.644], [1.123, 5.615, 13.764], [4.797, 7.022, 20.065], [2.835, 7.199, 12.75], [4.757, 1.26, 17.665], [6.272, 8.734, 21.831], [5.161, 3.481, 22.124], [8.99, 1.859, 19.494], [9.602, 3.902, 15.059], [6.275, 1.73, 21.837], [2.442, 0.064, 19.357], [10.416, 6.983, 22.113], [9.076, 8.637, 19.456], [9.048, 6.986, 23.582], [6.604, 10.48, 23.649], [7.75, 8.734, 23.216], [9.0, 5.234, 21.629], [0.908, 6.869, 17.773], [1.35, 3.482, 23.651], [9.046, 10.485, 23.592], [3.746, 1.729, 21.643], [9.93, 10.449, 20.018], [6.249, 7.105, 18.531], [9.873, 5.061, 17.734], [7.752, 1.731, 23.22], [10.412, 10.485, 22.117], [3.795, 3.478, 23.6], [6.24, 10.334, 17.619], [3.907, 1.657, 19.484], [6.275, 5.234, 21.83], [6.605, 3.486, 23.645], [1.353, 6.98, 23.645], [0.047, 8.875, 17.994], [9.045, 3.484, 23.585], [8.708, 5.183, 19.479], [3.746, 5.228, 21.644], [8.434, 5.413, 15.993], [1.028, 1.734, 21.835], [6.606, 6.984, 23.644], [2.122, 0.202, 16.639], [8.229, 9.663, 12.773], [2.143, 9.41, 15.384], [4.676, 3.497, 19.991], [6.004, 3.661, 14.561], [4.782, 5.786, 17.862], [8.682, 1.926, 10.448], [4.021, 6.327, 15.395], [9.893, 10.356, 13.253], [1.561, 5.252, 16.584], [0.321, 7.463, 14.287], [1.612, 7.702, 15.863], [1.84, 5.184, 19.043], [7.507, 5.757, 17.73], [7.533, 8.716, 18.122], [0.807, 9.334, 14.003], [0.939, 4.361, 15.089], [0.046, 1.723, 18.113], [3.033, 9.48, 11.864], [0.948, 0.056, 18.127]]}, "structure_after_r2SCAN": {"cell_angstrom": [10.5, 10.5, 29.0], "elements": "O O Si O Si O Si O O O O Si O Si O O Si O O O O O O Si O O O O Si O O O Si Si Si O O Si O O Si O Si O O Si Si O O Si O Si Si O Si Si O O O O O O O O O O O Si O O Si Si O O Hf Hf O O O Hf Hf O O O O Hf Hf O Hf O Hf Hf O O O O O O O Hf Hf O O O O O O O O O Hf Hf O O O Hf Hf O O Hf O Hf O O O O Hf O Hf Hf O Hf Hf O O O O O Hf O Hf O O O O Ga O Ga O O Ba Ga O Ga O O O O O Ga O Ba Ga", "tags": "0000110011101101010100000011000010000101101100111010111101000110010010101112212211121221222121112122111121111221121212222122211122211222121212211111111111111111111", "positions_angstrom": [[2.664, 7.051, 7.566], [5.564, 3.476, 8.037], [6.219, 0.589, 7.067], [2.446, 10.055, 8.977], [4.576, 4.252, 11.847], [7.128, 10.295, 10.42], [6.163, 3.412, 6.537], [1.375, 8.033, 5.533], [4.124, 1.233, 14.402], [6.834, 6.514, 10.055], [0.852, 8.656, 10.38], [8.824, 4.387, 7.355], [5.237, 5.753, 11.877], [5.086, 10.451, 14.304], [7.292, 1.156, 8.179], [10.111, 7.568, 12.444], [5.41, 6.345, 6.043], [4.222, 7.155, 9.896], [6.736, 7.254, 5.734], [9.632, 10.373, 9.316], [0.376, 8.959, 7.785], [8.032, 5.595, 8.035], [9.531, 3.603, 8.595], [0.558, 3.048, 8.617], [3.46, 4.846, 8.616], [6.916, 9.828, 6.333], [3.96, 9.231, 14.401], [0.266, 0.739, 11.726], [0.179, 8.973, 6.186], [4.008, 6.889, 5.349], [3.392, 2.081, 8.638], [5.607, 4.732, 5.72], [2.121, 5.915, 12.232], [7.649, 8.38, 6.525], [3.836, 6.4, 8.493], [9.908, 4.815, 6.214], [5.872, 1.86, 6.07], [10.106, 2.138, 11.234], [5.21, 6.528, 7.642], [1.168, 6.082, 10.911], [9.124, 2.652, 14.044], [7.77, 8.082, 8.135], [5.555, 6.97, 10.888], [9.411, 6.967, 9.884], [9.162, 8.438, 5.887], [3.307, 0.58, 8.015], [8.041, 6.807, 9.072], [7.57, 2.653, 14.389], [5.34, 3.366, 12.876], [0.934, 4.253, 6.109], [2.994, 4.548, 12.163], [4.21, 3.451, 8.901], [8.184, 0.67, 9.529], [6.243, 10.325, 15.41], [0.638, 9.694, 9.157], [6.888, 9.7, 11.933], [0.987, 2.714, 5.487], [4.64, 3.47, 10.438], [1.383, 4.032, 7.638], [1.86, 5.415, 5.476], [4.829, 0.07, 7.763], [0.754, 2.804, 10.211], [9.684, 3.051, 12.518], [2.594, 0.757, 6.56], [7.766, 3.491, 6.555], [5.72, 10.483, 12.78], [0.278, 0.039, 5.68], [2.464, 6.873, 5.946], [5.958, 8.328, 11.658], [0.528, 1.597, 7.869], [0.071, 7.298, 10.954], [1.073, 1.298, 6.339], [4.635, 3.78, 15.518], [7.823, 0.998, 18.223], [3.928, 5.426, 19.142], [2.679, 8.92, 22.917], [1.208, 8.924, 21.524], [5.098, 8.878, 17.683], [9.179, 8.932, 21.316], [2.681, 1.919, 22.916], [3.804, 9.071, 19.231], [5.233, 10.657, 19.661], [2.612, 7.783, 18.418], [1.533, 10.672, 23.338], [6.908, 5.428, 14.747], [2.68, 5.417, 22.914], [10.596, 3.67, 21.801], [1.676, 2.935, 15.595], [7.933, 5.422, 22.901], [3.978, 7.169, 23.287], [5.343, 7.171, 21.811], [3.52, 2.242, 15.997], [3.977, 10.67, 23.292], [7.953, 3.648, 19.222], [9.752, 1.225, 14.398], [10.496, 3.739, 19.629], [9.18, 1.921, 21.319], [9.654, 7.06, 15.326], [1.212, 5.419, 21.518], [5.341, 10.671, 21.814], [1.085, 3.798, 17.764], [2.87, 2.896, 17.991], [10.364, 7.127, 19.446], [7.786, 7.13, 19.688], [3.925, 8.925, 21.331], [1.158, 5.696, 13.569], [4.97, 7.207, 19.759], [2.9, 7.254, 12.576], [4.91, 1.435, 17.37], [6.455, 8.922, 21.518], [5.344, 3.67, 21.811], [9.146, 2.037, 19.203], [9.712, 3.97, 14.926], [6.457, 1.919, 21.524], [2.605, 0.241, 19.099], [10.598, 7.171, 21.8], [9.227, 8.814, 19.144], [9.23, 7.174, 23.269], [6.787, 10.669, 23.336], [7.932, 8.922, 22.903], [9.183, 5.423, 21.316], [1.062, 6.996, 17.525], [1.533, 3.671, 23.338], [9.228, 10.674, 23.279], [3.929, 1.918, 21.33], [10.158, 10.62, 19.695], [6.402, 7.288, 18.237], [10.025, 5.228, 17.48], [7.935, 1.92, 22.907], [10.595, 10.674, 21.804], [3.977, 3.666, 23.287], [6.377, 10.495, 17.382], [4.081, 1.838, 19.187], [6.457, 5.422, 21.517], [6.788, 3.674, 23.332], [1.535, 7.168, 23.332], [0.194, 9.024, 17.695], [9.228, 3.672, 23.272], [8.855, 5.362, 19.201], [3.929, 5.417, 21.331], [8.578, 5.54, 15.767], [1.211, 1.922, 21.522], [6.789, 7.173, 23.331], [2.253, 0.33, 16.428], [8.279, 9.667, 12.707], [2.25, 9.518, 15.212], [4.85, 3.682, 19.676], [6.136, 3.761, 14.442], [4.926, 5.975, 17.562], [8.692, 1.92, 10.425], [4.19, 6.466, 15.104], [9.927, 10.384, 13.181], [1.707, 5.359, 16.322], [0.456, 7.542, 14.126], [1.767, 7.792, 15.635], [2.005, 5.346, 18.766], [7.642, 5.905, 17.471], [7.682, 8.878, 17.808], [0.915, 9.416, 13.825], [1.05, 4.441, 14.868], [0.18, 1.891, 17.812], [3.012, 9.626, 11.818], [1.067, 0.218, 17.921]]}, "run_times": ["melt and quench of 2 cells with the learned potential PET-MAD, 64 runs (163 atoms): 2,168 to 7,586 s each on 4 vCPUs (AMD EPYC, Intel Xeon).", "r²SCAN relaxation, 128 runs (163 atoms): 116 to 710 s each on 16 vCPUs (AMD EPYC, Intel Xeon).", "HSE06 single point, 4 runs (163 atoms): 454 to 679 s each on 16 vCPUs (AMD EPYC)."]}